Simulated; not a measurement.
{"formula": "CuHg2InS4", "space_group": "Pmn2_1", "property": "point defect", "of": {"defect": "Sn on In's site"}, "method": {"name": "r²SCAN supercell at one k-point, searched from several starting structures in PBEsol, corrected for its size, and set against HSE06's band edges", "program": "VASP 6.6.1, with our DFT code for the band edges and the permittivity, and pydefect 0.10.1 for the correction", "known_error": "Twenty donors' levels were 0.15 eV from measured ones on average, but the seven deeper than 0.1 eV were 0.4 off and the worst 1.4; formation energies were 0.5 eV off for Schottky and Frenkel pairs, nearly all in halides, and a like calculation of neutral oxygen vacancies was 0.8 eV off; those tests had no host whose gap r²SCAN closes."}, "notes": ["Charges from +1 to −1 were calculated, in a supercell of 48 atoms whose images lie 9.7 Å apart. There, at one mean-value k-point, away from Γ, VASP relaxed eleven defect structures with PBEsol, and then, with r²SCAN, the best at each charge that the defect held. A relaxation stops, often at its first step in the second functional, once it is predicted to gain under 4 meV more in the first or 8 meV in the second, and that gain is counted. One that runs out of steps may have up to 50 meV left. The size correction (after Kumagai and Oba) uses a static permittivity of 15.2 to 17.7 by axis, from our DFT code's perturbation theory with r²SCAN. That functional gives this crystal next to no gap, so the permittivity is a rough one, from a coarse k-mesh that avoids the points of high symmetry.", "The remaining notes are on the crystal's structure and ground state.", "r²SCAN puts Cu's and Ag's filled d levels too high, so such a compound's gap is typically 0.6 to 1.1 eV too narrow, and can close."], "caution": "Some of these results are doubtful; see the notes after them.", "values": {"host_band_gap_eV": 0.72, "stable_charges": [1, 0], "transition_levels": [{"charges": "+1/0", "above_valence_band_eV": 0.72, "below_conduction_band_eV": 0.0, "kind": "shallow donor"}], "formation_energy_with_fermi_level_at_valence_band_top_eV": {"+1": -0.46, "0": 0.26}, "formation_energy_with_fermi_level_in_mid_gap_eV": -0.1, "growth_for_these_energies": {"favours_the_defect": "most", "chemical_potentials_from_elements_at_0_K_eV": {"Sn": -0.64, "In": -1.29}, "in_equilibrium_with": ["the phases into which the crystal would decompose, in its place", "elemental Hg", "solid HgS from the Materials Project", "solid CuInS₂ from the Materials Project", "solid Cu₃SnS₄ from Alexandria", "solid HgIn₂S₄ from the Materials Project"]}}, "structure": {"cell": {"a": 8.022, "b": 7.059, "c": 6.648}, "sites": [["Cu", "2a", 0, 0.1621, 0], ["Hg", "4b", 0.2488, 0.3318, 0.4942], ["In", "2a", 0, 0.8377, 0.4979], ["S", "2a", 0, 0.1577, 0.6538], ["S", "2a", 0, 0.8601, 0.1239], ["S", "4b", 0.2359, 0.3202, 0.1069]], "relaxed_in": "r²SCAN", "starting_structure": "a calculated one from the Alexandria database"}, "ground_state": {"method": "r²SCAN", "program": "our DFT code", "energy_above_hull_meV_per_atom": 15, "magnetic_order": "none"}, "notes_on_the_results": {"notes": ["Aligned by the mean electrostatic potential, HSE06's valence-band top lies 0.53 eV below r²SCAN's, and its conduction-band bottom 0.18 eV above r²SCAN's, whose gap is 0.01 eV with the supercell's settings. Since its bands meet or nearly do, r²SCAN's edges needn't be the same states as HSE06's, so whatever rests on them is rough. Spin–orbit coupling is left out, and may narrow that gap by up to a few tenths of an eV. Unless it is said below, a deep level stays put while those edges move, so its depth changes by that edge's shift.", "The level (+1/0) is shallow: no deeper state of its electron was found by a search that began in PBEsol, and a hydrogen-like model with a calculated band mass of 0.071 free-electron masses binds it by under 0.01 eV.", "At a charge of +1, it has 4 S at 2.45 Å, where In had 4 S at 2.49 Å.", "These energies put the crystal 15 meV per atom above its competing phases of other formulas, which is within the functional's error, so it is taken as level with them, which narrows the chemical potentials' range or fixes them.", "With the Fermi level at the valence-band top, the formation energy is 2.07 eV at a charge of −1. By these runs that charge is never stable, and in a larger cell the defect may not keep it.", "With the Fermi level less than 0.46 eV above the valence-band top its energy is below zero, so it would form until it had pushed the Fermi level back.", "With so narrow a gap in r²SCAN the bands are far from parabolic, so the band mass is rough, and so is a shallow level's depth. Only the nearest neighbours are listed, so longer bonds may be left out."]}, "run_times": {"this_property": ["Our DFT code, r²SCAN single point (16 atoms, 36 k-points): 11 s on 4 vCPUs (AMD EPYC 9R45).", "Our DFT code, HSE06 single point, 2 runs (16 atoms, 54 k-points): 1.8 to 2.6 min each on 16 vCPUs (AMD EPYC).", "Our DFT code, HSE06 single point with band energies (16 atoms, 54 k-points, bands at 4 k-points): 7.6 min on 16 vCPUs (AMD EPYC).", "Our DFT code, r²SCAN single point with band energies (16 atoms, 54 k-points, bands at 4 k-points): 28 s on 4 vCPUs (Intel Xeon 6975P-C).", "Our DFT code, r²SCAN DFPT permittivity and Born charges with their ground state (16 atoms, 36 k-points): 22 min on 4 vCPUs (AMD EPYC 9R45).", "Our DFT code, r²SCAN DFPT Γ-point phonons with their ground state (16 atoms, 36 k-points): 38 min on 16 vCPUs (AMD EPYC).", "pydefect, finite-size charge corrections, 10 runs: 2 to 3 s each on 4 vCPUs (AMD EPYC), summing to 25 s.", "Its runs, timed or not, include those on the perfect crystal, and any on an element, but not those behind its hull of competing phases."]}}